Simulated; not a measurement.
{"formula": "Li2CrCl4", "space_group": "C2/m", "property": "electric field gradients and quadrupole couplings", "method": {"name": "r²SCAN+U (U = 1 eV on Cr)", "program": "dft", "known_error": "In our tests on 74 crystals, none a known magnet or with a U, 83 quadrupole couplings lay typically 10% from the measured ones, but small ones can be far off, and in four salts with nearly degenerate d orbitals Fe's Mössbauer splittings were mostly 1.6 to 3 times too large."}, "notes": ["The gradients are for atoms at rest. Vzz is the tensor's principal value of largest size. A coupling is the size of eQVzz/h, for the isotope's tabulated quadrupole moment Q (Stone, IAEA, INDC(NDS)-0833, 2021). A site's number counts its element's sites in the structure's order.", "The gradients are those of the magnetic state, whose order, uneven filling of the orbitals or slight distortion can give a site a gradient or an asymmetry that the structure's symmetry forbids. Where it makes a site's atoms differ, the largest is given. An NQR line leaves out the hyperfine field of that order, which would split it.", "The remaining notes are on the crystal's structure and ground state.", "In our tests on five chlorides and bromides, the gap in r²SCAN with a U was up to 1.5 eV too narrow.", "r²SCAN+U can choose the wrong magnetic order, or give one to a crystal that really has none."], "caution": "The crystal's structure or ground state is in some doubt; see the notes after the results.", "values": {"sites": {"Li": {"Vzz_1e21_V_per_m2": 0.052, "asymmetry": 0.67, "isotope": "7Li", "quadrupole_coupling_size_MHz": 0.051, "highest_NQR_line_MHz": 0.027}, "Cr": {"Vzz_1e21_V_per_m2": -6.25, "asymmetry": 0.13, "isotope": "53Cr", "quadrupole_coupling_size_MHz": 22.7, "highest_NQR_line_MHz": 11.4}, "Cl1": {"Vzz_1e21_V_per_m2": 3.53, "asymmetry": 0.11, "Vzz_axis": "along b (towards a neighbouring Cr)", "isotope": "35Cl", "quadrupole_coupling_size_MHz": 6.98, "highest_NQR_line_MHz": 3.49}, "Cl2": {"Vzz_1e21_V_per_m2": 4.51, "asymmetry": 0.48, "Vzz_axis": "towards a neighbouring Cr", "isotope": "35Cl", "quadrupole_coupling_size_MHz": 8.92, "highest_NQR_line_MHz": 4.63}}}, "structure": {"cell": {"a": 7.393, "b": 10.086, "c": 3.727, "beta": 93.33}, "sites": [["Li", "4e", 0.25, 0.25, 0], ["Cr", "2c", 0, 0, 0.5], ["Cl", "4h", 0, 0.2396, 0.5], ["Cl", "4i", 0.2427, 0, 0.9558]], "relaxed_in": "r²SCAN+U (U = 1 eV on Cr)", "starting_structure": "a calculated one from the Materials Project"}, "ground_state": {"method": "r²SCAN+U", "program": "dft", "energy_above_hull_meV_per_atom": 7, "magnetic_order": "antiferromagnetic"}, "notes_on_the_results": {"notes": ["By Löwdin's projections, Cl1's p orbital along the axis of Vzz holds 1.82 electrons, and the two across it 1.92 each on average; Cl2's p orbital along the axis of Vzz holds 1.81 electrons, and the two across it 1.91 each on average. These counts move charge from anions to cations, so they compare only between sites with like neighbours, and to about 0.03 electron. In our tests an imbalance of under 0.2 electron followed the gradient poorly.", "The remaining notes are on the crystal's structure and ground state.", "The crystal lies 7 meV per atom above another structure of this formula, one from the Materials Project in space group C2/c.", "The electrons with a U may settle in several states, and this is the lowest that a search found in this cell."]}, "run_times": {"this_property": ["r²SCAN+U single point with electric field gradients (14 atoms, 144 k-points, spin-polarised): 14 s on 16 vCPUs (AMD EPYC).", "r²SCAN+U single point (14 atoms, 144 k-points, spin-polarised): 17 s on 16 vCPUs (AMD EPYC).", "Together these used 8.3 vCPU-minutes."]}}